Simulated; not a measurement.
{"series": "Ions by the loss of CO from MoCl2(CO)ₙ, in the gas", "what_changes": "the number of CO ligands, n", "about": "These values are gathered from the members' own records, and the series may have further members that aren't given here. A pair of members is compared in the methods that have both. The methods disagree on it if two put it in opposite orders, each by more than any stated margin, and it's otherwise too close to tell if one is within that margin. Signs are counted likewise. A percentage is null where the mean size is within the margin. Agreement between methods doesn't show that they're right.", "quantities": [{"quantity": "the threshold at 0 K of dissociative ionisation, in eV", "methods_and_checks": ["A threshold is the least energy that an electron has to bring for the parts at rest, with no barrier or resonance calculated, and a negative one means that the step gives out energy. Single points in PySCF, in a triple-zeta basis with diffuse functions (quadruple zeta for CCSD(T)), on ωB97X-D3(BJ) structures, with a shared spin–orbit shift and, unless the value is vertical, zero-point energy. A member may never have been made. Each ion has the lowest form that any start reached. Other isomers weren't searched for, and may lie lower. The check that follows covers only the members that are marked as within it. On 16 measured thresholds of dissociative ionisation (of halomethanes, three hydrides and three carbonyls), ωB97M-V is off by a mean of 0.25 eV (2.1%), which passes the limit of 3% that was set beforehand, as do its trends."], "members": [{"member": "e⁻ + MoCl2(CO) → MoCl2⁺ + CO + 2 e⁻", "note": "The methods disagree on the spin of MoCl2(CO): the triplet is lower in B2GP-PLYP-D3(BJ), by up to 0.05 eV. The relaxed MoCl2(CO) is taken as the quintet in every method.", "ωB97M-V": 9.67, "PBE0-D3(BJ)": 9.85, "r²SCAN-D4": 9.83, "B2GP-PLYP-D3(BJ)": 9.64, "CCSD(T)": 9.59}, {"member": "e⁻ + MoCl2(CO)2 → MoCl2(CO)⁺ + CO + 2 e⁻", "ωB97M-V": 9.73, "PBE0-D3(BJ)": 10.11, "r²SCAN-D4": 10.27, "B2GP-PLYP-D3(BJ)": 10.04, "CCSD(T)": 9.87}, {"member": "e⁻ + MoCl2(CO)3 → MoCl2(CO)2⁺ + CO + 2 e⁻", "note": "The methods disagree on the spin of MoCl2(CO)3: the triplet is lower in ωB97M-V, by up to 0.08 eV. The relaxed MoCl2(CO)3 is taken as the singlet in every method. ωB97M-V lies 0.37 eV outside the other functionals' range for this value, so the main value is unsure. In smaller compounds of transition metals where it did so, CCSD(T) usually lay towards the others.", "ωB97M-V": 9.06, "PBE0-D3(BJ)": 9.47, "r²SCAN-D4": 9.52, "B2GP-PLYP-D3(BJ)": 9.44}], "agreement": {"margin": 0.05, "all methods": {"on_each_member's_sign": {"agree": 3, "disagree": 0}, "on_each_pair's_order": {"agree": 3, "disagree": 0}}, "PBE0-D3(BJ) against ωB97M-V": {"on_each_member's_sign": {"agree": 3, "disagree": 0}, "on_each_pair's_order": {"agree": 3, "disagree": 0}, "mean_difference": 0.323, "mean_absolute_difference_as_percent_of_the_mean_size": 3.4, "mean_absolute_difference_in_changes_between_members_as_percent_of_their_mean_size": 34.3}, "r²SCAN-D4 against ωB97M-V": {"on_each_member's_sign": {"agree": 3, "disagree": 0}, "on_each_pair's_order": {"agree": 3, "disagree": 0}, "mean_difference": 0.387, "mean_absolute_difference_as_percent_of_the_mean_size": 4.1, "mean_absolute_difference_in_changes_between_members_as_percent_of_their_mean_size": 56.7}, "B2GP-PLYP-D3(BJ) against ωB97M-V": {"on_each_member's_sign": {"agree": 3, "disagree": 0}, "on_each_pair's_order": {"agree": 3, "disagree": 0}, "mean_difference": 0.22, "mean_absolute_difference_as_percent_of_the_mean_size": 2.5, "mean_absolute_difference_in_changes_between_members_as_percent_of_their_mean_size": 61.2}, "CCSD(T) against ωB97M-V": {"on_each_member's_sign": {"agree": 2, "disagree": 0}, "on_each_pair's_order": {"agree": 1, "disagree": 0}, "mean_difference": 0.03, "mean_absolute_difference_as_percent_of_the_mean_size": 1.1, "mean_absolute_difference_in_changes_between_members_as_percent_of_their_mean_size": 366.7}}}, {"quantity": "the threshold at 0 K of dissociative attachment, with the electron on what remains, in eV", "methods_and_checks": ["A threshold is the least energy that an electron has to bring for the parts at rest, with no barrier or resonance calculated, and a negative one means that the step gives out energy. Single points in PySCF, in a triple-zeta basis with diffuse functions (quadruple zeta for CCSD(T)), on ωB97X-D3(BJ) structures, with a shared spin–orbit shift and, unless the value is vertical, zero-point energy. A member may never have been made. Each ion has the lowest form that any start reached. Other isomers weren't searched for, and may lie lower. Thresholds of attachment aren't checked against measurements."], "members": [{"member": "e⁻ + MoCl2(CO) → MoCl2⁻ + CO", "note": "The methods disagree on the spin of MoCl2(CO): the triplet is lower in B2GP-PLYP-D3(BJ), by up to 0.05 eV. The relaxed MoCl2(CO) is taken as the quintet in every method.", "ωB97M-V": -1.38, "PBE0-D3(BJ)": -1.17, "r²SCAN-D4": -1.03, "B2GP-PLYP-D3(BJ)": -1.28, "CCSD(T)": -1.48}, {"member": "e⁻ + MoCl2(CO)2 → MoCl2(CO)⁻ + CO", "ωB97M-V": -0.84, "PBE0-D3(BJ)": -0.53, "r²SCAN-D4": -0.37, "B2GP-PLYP-D3(BJ)": -0.51, "CCSD(T)": -0.86}, {"member": "e⁻ + MoCl2(CO)3 → MoCl2(CO)2⁻ + CO", "note": "The methods disagree on the spin of MoCl2(CO)3: the triplet is lower in ωB97M-V, by up to 0.08 eV. The relaxed MoCl2(CO)3 is taken as the singlet in every method.", "ωB97M-V": -1.97, "PBE0-D3(BJ)": -1.8, "r²SCAN-D4": -1.77, "B2GP-PLYP-D3(BJ)": -1.94}], "agreement": {"margin": 0.05, "all methods": {"on_each_member's_sign": {"agree": 3, "disagree": 0}, "on_each_pair's_order": {"agree": 3, "disagree": 0}}, "PBE0-D3(BJ) against ωB97M-V": {"on_each_member's_sign": {"agree": 3, "disagree": 0}, "on_each_pair's_order": {"agree": 3, "disagree": 0}, "mean_difference": 0.23, "mean_absolute_difference_as_percent_of_the_mean_size": 16.5, "mean_absolute_difference_in_changes_between_members_as_percent_of_their_mean_size": 12.4}, "r²SCAN-D4 against ωB97M-V": {"on_each_member's_sign": {"agree": 3, "disagree": 0}, "on_each_pair's_order": {"agree": 3, "disagree": 0}, "mean_difference": 0.34, "mean_absolute_difference_as_percent_of_the_mean_size": 24.3, "mean_absolute_difference_in_changes_between_members_as_percent_of_their_mean_size": 23.9}, "B2GP-PLYP-D3(BJ) against ωB97M-V": {"on_each_member's_sign": {"agree": 3, "disagree": 0}, "on_each_pair's_order": {"agree": 3, "disagree": 0}, "mean_difference": 0.153, "mean_absolute_difference_as_percent_of_the_mean_size": 11.0, "mean_absolute_difference_in_changes_between_members_as_percent_of_their_mean_size": 26.5}, "CCSD(T) against ωB97M-V": {"on_each_member's_sign": {"agree": 2, "disagree": 0}, "on_each_pair's_order": {"agree": 1, "disagree": 0}, "mean_difference": -0.06, "mean_absolute_difference_as_percent_of_the_mean_size": 5.4, "mean_absolute_difference_in_changes_between_members_as_percent_of_their_mean_size": 14.8}}}]}